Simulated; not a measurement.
{"formula": "Na2HgOCl2", "space_group": "Cmcm", "property": "relaxed structure and formation energy", "method": {"name": "r²SCAN+rVV10", "program": "dft"}, "notes": ["A learned potential took the relaxation's first steps, and DFT finished it. No distortion of lower symmetry was looked for, except any that an order of spins or orbitals brings, so the crystal may be unstable against one.", "The values with spin–orbit coupling rest on a further run, with no atom moved. All the others leave it out.", "The hull is built from a list of measured and predicted phases of these elements, in the same method. Most of those were relaxed by a learned potential and then loosely by DFT, which in a few left the potential's cell as it was.", "The formation energy is relative to bcc Na, solid Hg, O₂ molecules and Cl₂ molecules.", "Our list of phases has no other structure of this formula, so none was compared.", "The gap in r²SCAN+rVV10 is typically 20 to 30% too narrow, by our tests."], "values": {"formation_energy_eV_per_atom": -1.492, "energy_above_hull_meV_per_atom": 89, "cohesive_energy_eV_per_atom": 2.91, "band_gap_eV": 3.55, "gap_is_direct": false, "least_direct_gap_eV": 3.59, "density_g_per_cm3": 3.93, "volume_Å3_per_atom": 23.46, "magnetic_order": "none", "formation_energy_with_spin_orbit_eV_per_atom": -1.494, "band_gap_with_spin_orbit_eV": 3.48, "least_direct_gap_with_spin_orbit_eV": 3.57, "dimensions_of_bonding": 3, "is_polar": false, "nearest_neighbours_Å": {"Hg–O": 2.01, "Na–O": 2.28, "Na–Cl": 2.66}, "neighbours": {"Na": "1 O at 2.28 Å and 4 Cl (1 at 2.66, 1 at 2.67 and 2 at 3.05 Å)", "Hg": "2 O at 2.01 Å (180° apart)", "O": "2 Hg at 2.01 Å (98° apart) and 2 Na at 2.28 Å", "Cl": "4 Na (1 at 2.66, 1 at 2.67 and 2 at 3.05 Å, the nearest two 110° apart)"}, "shortest_distances_of_other_pairs_Å": {"Hg–Hg": 3.03, "Na–Hg": 3.48, "Na–Na": 3.81}, "lowest_mixture_of_other_formulas": [{"formula": "NaCl", "space_group": "Fm-3m", "share_of_atoms": 0.667, "formation_energy_eV_per_atom": -2.147, "structure_is_from": "the Materials Project"}, {"formula": "HgO", "space_group": "Pnma", "share_of_atoms": 0.333, "formation_energy_eV_per_atom": -0.448, "structure_is_from": "the Materials Project"}], "energy_above_that_mixture_meV_per_atom": 89}, "structure": {"cell": {"a": 13.07, "b": 7.104, "c": 6.065}, "sites": [["Na", "8g", 0.1535, 0.3379, 0.25], ["Hg", "4a", 0, 0, 0], ["O", "4c", 0, 0.1855, 0.25], ["Cl", "8g", 0.1538, 0.7128, 0.25]], "relaxed_in": "r²SCAN+rVV10", "before_relaxation": {"source": "a calculated one from the Alexandria database", "space_group": "Cmc2_1", "cell": {"a": 13.138, "b": 7.085, "c": 6.533}, "sites": [["Na", "8b", 0.1544, 0.159, 0], ["Hg", "4a", 0, 0.4937, 0.301], ["O", "4a", 0, 0.3237, 0.0468], ["Cl", "8b", 0.1552, 0.2146, 0.5764]]}}, "notes_on_the_results": {"notes": ["The crystal's relaxation began in space group Cmc2_1 with 12 atoms in the primitive cell, and ended within 0.03 Å of the higher symmetry of space group Cmcm.", "Through its 1 O and 4 Cl, Na shares edges with 4 Na, and corners with 5 Na (Na–O/Cl–Na 110 to 166°). That count leaves out Hg.", "No moments survive from a start with parallel spins.", "The band gap is indirect, from the zone-boundary point k = (1, 0, 0) to Γ. The least direct gap lies at Γ. Here k is in the reciprocal axes of the conventional cell."], "on_the_method": {"known_error": "On compounds with a large volume per atom in our tests, it missed measured formation enthalpies by 0.06 eV per atom and volumes by 1.7% on average. Its competing phases and elements may have used any of our builds. Put on one zero, their energies agreed within 0.13 meV per atom in nine of ten, but about one magnetic run in fifty ended in another state."}}, "run_times": {"relaxation_and_ground_state": ["The learned potential PET-MAD, first guess at the structure, which DFT may not use (12 atoms): 10 s on 4 vCPUs (AMD EPYC).", "r²SCAN+rVV10 single point, 2 runs (12 atoms): 10 s (24 k-points) and 30 s (36 k-points, spin-polarised) on 4 vCPUs (Intel Xeon).", "r²SCAN+rVV10 relaxation, 2 runs (12 atoms, 36 k-points): 16 s (2 steps) and 33 s (8 steps) on 4 vCPUs (Intel Xeon).", "r²SCAN+rVV10 relaxation (12 atoms, 144 k-points, 2 steps): 13 s on 16 vCPUs (Intel Xeon).", "r²SCAN+rVV10 single point with band energies (12 atoms, 36 k-points, bands at 63 k-points): 9 s on 16 vCPUs (Intel Xeon).", "r²SCAN+rVV10 single point with band energies (12 atoms, 36 k-points, bands at 23 k-points): 33 s on 4 vCPUs (Intel Xeon).", "r²SCAN+rVV10+SOC single point with band energies (12 atoms, 24 k-points, bands at 11 k-points): 12 s on 16 vCPUs (Intel Xeon).", "Together these used 18 vCPU-minutes."]}}